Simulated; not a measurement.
{"material": "LaPd₃ on 4H-SiC(0001)", "family": "contacts to silicon carbide", "design": {"semiconductor": "4H-SiC", "face": "(0001)", "contact": "LaPd3"}, "name": "LaPd₃ on 4H-SiC(0001)", "semiconductor": "4H-SiC", "semiconductor_face": "(0001)", "contact": "LaPd3", "contact_structure": "relaxed from COD 1523422", "contact_space_group": "Pm-3m", "spin": "none, so any magnetic order is left out", "terminating_element": null, "segregated_element": null, "method": "Periodic cells of alternating semiconductor and contact, each with two interfaces and its own orientation of the contact, which takes the strain. The learned potential PET-MAD chose each cell's endings and arrangement. Our DFT code then relaxed all but the semiconductor's middle in r²SCAN (PAW, 480 eV). A barrier joins r²SCAN's Fermi level to the bulk's HSE06 band edges through the electrostatic potential in that middle, with spin–orbit coupling in the valence edge. It is the named face's, and the interface energy is the mean of that face's and the opposite one's. The interface energy is against the bulk semiconductor and the strained contact, whose strain energy is the learned potential's, at the chemical potentials given, and against the pure element for any added atoms. A relaxation has settled once its forces are under 0.12 eV/Å and the next step promises under 0.03 eV, or once they are under 0.35 eV/Å and two steps have gained under 0.03 eV.", "check_against_measurements": {"summary": "This method failed its comparison with measurements on such contacts. Against 8 published barriers of cleanly laid or reacted contacts on bare 6H-SiC, it was 0.39 eV off (root mean square), and 0.18 eV too high on average. Seven more, on oxygen-covered 3C-SiC, were 0.71 eV too low. Over all 15, the difference between two contacts was 0.51 eV off, which is worse than the 0.41 eV of predicting none, and had the right sign in only 12 of 23 pairs that differ by 0.2 eV or more. Most compounds, and interface energies, are unchecked. The calculated gaps are 0.11 to 0.14 eV under the measured ones in Hara's thesis (Kyoto University). So these values are this method's, and aren't known to be a real contact's.", "properties": {}}, "notes": ["with one cell, the barrier is that of the arrangement found, and another search could give a different one", "on this polar face the barrier is rough, as the potential's slope in the semiconductor's middle is followed in a straight line to the face", "every interface is clean and at 0 K; the search lets the outer 3 to 4 Å of each crystal mix, which for a reactive metal can take up most or all of the contact, as that may be only 11 Å thick", "the search is short and can miss the lowest arrangement, and the barriers have no image lowering or band bending", "the k-mesh is shifted to leave out the zone's centre, so states at a band's very edge aren't sampled; a negative barrier means that the Fermi level lies in the band, and its size is rough", "VASP supplied the band edges' small steps from the k-mesh to the true extrema, and the spin–orbit shift", "the search could add or remove outer atoms, so the element that meets the contact needn't be the one that usually ends this face"], "electron_barrier_eV": 1.03, "hole_barrier_eV": 2.11, "hse06_band_gap_eV": 3.14, "interface_energy_J_per_m2": 1.38, "values_are": "means over the cells", "cells_without_a_result": 0, "barrier_standard_error_eV": 0.27, "barrier_standard_error_is": "from the 0.27 eV by which such a contact's cells usually scatter", "chemical_potentials_against_the_elements_eV": {"Si": -0.36, "C": -0.36, "La": -1.66, "Pd": -0.55}, "cells": [{"contact_face": "(111)", "contact_strains_percent": [3.5, 3.5], "area_angstrom2": 32.8, "formula": "C36La6Pd16Si39", "electron_barrier_eV": 1.03, "hole_barrier_eV": 2.11, "interface_energy_J_per_m2": 1.38, "rough_electron_barrier_at_the_opposite_face_eV": 2.32, "k_mesh": [6, 6, 1], "largest_force_eV_per_angstrom": 0.111, "relaxation_settled": true, "thickest_mixed_layer_angstrom": 0.0, "contact_atoms": 22, "contact_atoms_over_3.6_angstrom_from_the_semiconductors": 15, "structure_from_the_learned_potential": {"lattice_angstrom": [[6.152, 0.0, 0.0], [-3.076, 5.327, 0.0], [-1.517, 2.685, 37.716]], "species": ["Pd", "Pd", "Pd", "La", "Pd", "La", "Si", "Si", "Si", "C", "C", "C", "C", "Si", "Si", "Si", "Si", "C", "C", "C", "C", "Si", "Si", "Si", "Si", "C", "C", "C", "C", "Si", "Si", "Si", "Si", "C", "C", "C", "C", "Si", "Si", "Si", "Si", "C", "C", "C", "C", "Si", "Si", "Si", "Si", "C", "C", "C", "C", "Si", "Si", "Si", "Si", "C", "C", "C", "C", "Si", "Si", "Si", "Si", "C", "C", "C", "C", "Si", "Si", "Si", "Si", "Si", "C", "C", "C", "C", "Si", "Si", "Si", "La", "Pd", "Pd", "Pd", "Pd", "Pd", "Pd", "La", "Pd", "La", "Pd", "Pd", "Pd", "La", "Pd", "Pd"], "cartesian_positions_angstrom": [[-0.101, 3.503, -15.622], [3.151, 3.496, -15.619], [4.596, 0.986, -15.617], [1.523, 0.886, -15.195], [1.528, 4.432, -13.515], [-1.534, 2.659, -13.109], [2.826, 0.141, -12.239], [0.247, 0.134, -12.242], [1.543, 2.372, -12.239], [-1.54, 2.66, -10.394], [0.016, 0.007, -10.372], [3.055, 0.008, -10.37], [1.536, 2.64, -10.371], [1.536, 4.437, -9.817], [3.109, 1.794, -9.766], [-0.037, 1.793, -9.768], [-1.54, 4.396, -9.767], [1.537, 4.437, -7.903], [3.073, 1.773, -7.867], [0.0, 1.773, -7.868], [-1.539, 4.439, -7.868], [-0.0, 3.55, -7.252], [3.075, 3.55, -7.251], [4.613, 0.885, -7.252], [1.537, 0.886, -7.248], [0.002, 3.552, -5.35], [1.538, 0.887, -5.346], [3.074, 3.552, -5.349], [4.614, 0.885, -5.349], [1.538, 4.439, -4.728], [3.075, 1.775, -4.73], [-1.538, 4.439, -4.73], [0.0, 1.775, -4.73], [1.538, 4.44, -2.836], [3.076, 1.776, -2.836], [-1.538, 4.44, -2.836], [0.0, 1.776, -2.836], [0.0, 0.0, -2.205], [-1.538, 2.664, -2.205], [3.076, 0.0, -2.205], [1.538, 2.664, -2.205], [0.0, 0.0, -0.312], [-1.538, 2.664, -0.312], [3.076, 0.0, -0.312], [1.538, 2.664, -0.312], [1.538, 4.44, 0.312], [3.076, 1.776, 0.312], [-1.538, 4.44, 0.312], [0.0, 1.776, 0.312], [1.538, 4.44, 2.199], [3.076, 1.776, 2.199], [-1.538, 4.44, 2.199], [0.0, 1.776, 2.199], [0.0, 3.552, 2.83], [1.538, 0.888, 2.83], [3.076, 3.552, 2.83], [4.614, 0.888, 2.83], [0.001, 3.553, 4.729], [1.542, 0.891, 4.739], [3.076, 3.549, 4.738], [4.611, 0.891, 4.738], [1.539, 4.441, 5.336], [3.076, 1.777, 5.36], [-1.538, 4.441, 5.336], [0.0, 1.777, 5.337], [-1.544, 4.444, 7.232], [0.0, 1.771, 7.233], [1.546, 4.445, 7.232], [3.076, 1.777, 7.328], [0.001, 5.273, 7.848], [-1.49, 2.693, 7.851], [1.491, 2.693, 7.849], [3.077, 5.33, 7.892], [3.077, 1.776, 9.758], [3.077, 5.331, 9.77], [0.0, 5.29, 9.781], [-1.505, 2.686, 9.786], [1.506, 2.686, 9.784], [1.563, 4.457, 10.516], [0.002, 1.752, 10.518], [-1.56, 4.458, 10.518], [3.089, 1.818, 12.807], [1.682, 4.548, 12.856], [0.01, 1.635, 12.857], [-1.666, 4.551, 12.858], [4.589, 0.93, 15.2], [3.084, 3.538, 15.207], [1.583, 0.933, 15.204], [0.007, 3.575, 15.171], [1.53, 2.696, 17.53], [3.084, 5.351, 17.598], [4.642, 2.698, 17.532], [0.008, 5.327, 17.532], [-1.448, 4.411, 19.89], [3.084, 1.794, 19.854], [1.47, 4.414, 19.889], [0.01, 1.892, 19.888]]}, "structure_relaxed_in_r2scan": {"lattice_angstrom": [[6.152, 0.0, 0.0], [-3.076, 5.327, 0.0], [-1.52, 2.671, 37.752]], "species": ["Pd", "Pd", "Pd", "La", "Pd", "La", "Si", "Si", "Si", "C", "C", "C", "C", "Si", "Si", "Si", "Si", "C", "C", "C", "C", "Si", "Si", "Si", "Si", "C", "C", "C", "C", "Si", "Si", "Si", "Si", "C", "C", "C", "C", "Si", "Si", "Si", "Si", "C", "C", "C", "C", "Si", "Si", "Si", "Si", "C", "C", "C", "C", "Si", "Si", "Si", "Si", "C", "C", "C", "C", "Si", "Si", "Si", "Si", "C", "C", "C", "C", "Si", "Si", "Si", "Si", "Si", "C", "C", "C", "C", "Si", "Si", "Si", "La", "Pd", "Pd", "Pd", "Pd", "Pd", "Pd", "La", "Pd", "La", "Pd", "Pd", "Pd", "La", "Pd", "Pd"], "cartesian_positions_angstrom": [[-0.104, 3.496, -15.574], [3.174, 3.494, -15.581], [4.61, 1.005, -15.574], [1.532, 0.89, -15.124], [1.539, 4.439, -13.529], [-1.547, 2.669, -13.074], [2.852, 0.129, -12.234], [0.219, 0.134, -12.23], [1.531, 2.407, -12.23], [-1.539, 2.664, -10.395], [0.018, 0.012, -10.367], [3.056, 0.011, -10.369], [1.537, 2.642, -10.367], [1.537, 4.44, -9.806], [3.11, 1.796, -9.758], [-0.036, 1.797, -9.756], [-1.538, 4.399, -9.757], [1.538, 4.44, -7.898], [3.074, 1.775, -7.862], [0.001, 1.775, -7.861], [-1.538, 4.441, -7.861], [0.001, 3.552, -7.248], [3.074, 3.552, -7.247], [4.613, 0.887, -7.247], [1.538, 0.888, -7.243], [0.002, 3.553, -5.348], [1.538, 0.888, -5.343], [3.074, 3.553, -5.347], [4.614, 0.886, -5.347], [1.538, 4.44, -4.728], [3.075, 1.776, -4.73], [-1.538, 4.44, -4.73], [0.0, 1.776, -4.73], [1.538, 4.44, -2.836], [3.076, 1.776, -2.836], [-1.538, 4.44, -2.836], [0.0, 1.776, -2.836], [0.0, 0.0, -2.205], [-1.538, 2.664, -2.205], [3.076, 0.0, -2.205], [1.538, 2.664, -2.205], [0.0, 0.0, -0.312], [-1.538, 2.664, -0.312], [3.076, 0.0, -0.312], [1.538, 2.664, -0.312], [1.538, 4.44, 0.312], [3.076, 1.776, 0.312], [-1.538, 4.44, 0.312], [0.0, 1.776, 0.312], [1.538, 4.44, 2.199], [3.076, 1.776, 2.199], [-1.538, 4.44, 2.199], [0.0, 1.776, 2.199], [0.0, 3.552, 2.83], [1.538, 0.888, 2.83], [3.076, 3.552, 2.83], [4.614, 0.888, 2.83], [0.001, 3.552, 4.732], [1.54, 0.889, 4.73], [3.076, 3.55, 4.73], [4.612, 0.889, 4.73], [1.541, 4.441, 5.346], [3.076, 1.776, 5.353], [-1.54, 4.441, 5.346], [0.0, 1.773, 5.346], [-1.541, 4.441, 7.241], [0.0, 1.772, 7.242], [1.542, 4.441, 7.242], [3.076, 1.776, 7.261], [0.0, 5.305, 7.868], [-1.519, 2.675, 7.869], [1.519, 2.675, 7.867], [3.077, 5.327, 7.891], [3.074, 1.776, 10.094], [3.077, 5.328, 9.777], [-0.001, 5.294, 9.79], [-1.511, 2.681, 9.793], [1.507, 2.682, 9.79], [1.556, 4.453, 10.504], [-0.002, 1.754, 10.504], [-1.557, 4.451, 10.513], [3.102, 1.781, 13.044], [1.7, 4.529, 12.868], [0.017, 1.611, 12.869], [-1.674, 4.533, 12.881], [4.647, 0.885, 15.3], [3.089, 3.584, 15.297], [1.532, 0.885, 15.296], [0.015, 3.559, 15.231], [1.53, 2.685, 17.615], [3.086, 5.339, 17.706], [4.648, 2.69, 17.615], [0.009, 5.311, 17.615], [-1.444, 4.402, 19.984], [3.088, 1.786, 19.95], [1.464, 4.398, 19.982], [0.014, 1.887, 19.983]]}}], "notes_on_the_results": {"notes": ["the chemical potentials given are in the middle of the range that the two crystals allow; the search could add or remove atoms at those, as if from a reservoir, and the interface energy includes what that gained; had the two crystals been their only source, with pure elements left over, the same cells would give about 1.9 J/m², or less if those elements reacted in turn"]}, "run_times": ["structure search with the learned potential PET-MAD (97 atoms): 586 s on 16 vCPUs (AMD EPYC).", "r²SCAN relaxation in our DFT code (97 atoms): 369 s on 16 vCPUs (AMD EPYC).", "r²SCAN single point in our DFT code (97 atoms): 242 s on 16 vCPUs (AMD EPYC)."]}